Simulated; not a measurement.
{"formula": "Zr3B4", "space_group": "Immm", "property": "magnetic moments under pressure", "method": {"name": "r²SCAN, from cells of slightly less and more volume with the shape and atoms relaxed, at 0 K", "program": "dft", "known_error": "In our tests of r²SCAN on three strongly magnetic metals, the net moment's fall with pressure was within 12% of the measured one in two of them, but three times too small in YFe₂, and in 29 crystals whose d ln m/d ln V was 1 or more, another meta-GGA found no magnetic order in half, and typically differed by a factor of two in the rest."}, "caution": "The crystal's structure or ground state is in some doubt; see the notes after the results.", "values": {"log_moment_slope_with_log_volume": null, "hydrostatic_bulk_modulus_GPa": 197}, "structure": {"cell": {"a": 3.211, "b": 3.551, "c": 14.894}, "sites": [["Zr", "2a", 0, 0, 0], ["Zr", "4j", 0.5, 0, 0.1826], ["B", "4i", 0, 0, 0.4377], ["B", "4j", 0.5, 0, 0.3747]], "relaxed_in": "r²SCAN", "starting_structure": "a calculated one from the Alexandria database"}, "ground_state": {"method": "r²SCAN", "program": "dft", "energy_above_hull_meV_per_atom": 38, "magnetic_order": "ferromagnetic", "kind_of_order_is_decided_in_this_method": false}, "notes_on_the_results": {"notes": ["With 2% less and more volume (steps of 0.02 in ln V), and the shape and atoms relaxed, in the same magnetic order, the pressure changes by +4.10 and −3.79 GPa, which is a bulk modulus of 197 GPa. Each 1% of volume changes a by 0.30%, b by 0.34% and c by 0.37%.", "The moments are too weak for a slope, at 0.037 μB per atom. From the squeezed cell to the stretched one, the integral of the spin density's size is 0.039, 0.037 and 0.034 μB per atom.", "The remaining notes are on the crystal's structure and ground state.", "The magnetic order is undecided, since the lowest states are too close to rank with confidence. DFT often gives a metal weak moments that the real one lacks, so this one's may not be real."]}, "run_times": {"this_property": ["r²SCAN relaxation in a fixed cell, 6 runs (7 atoms, 1,125 k-points, spin-polarised): from 14 s (3 steps) to 23 s (4 steps) on 16 vCPUs (AMD EPYC), summing to 1.9 min."]}}